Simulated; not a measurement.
{"material": "amorphous SiO₂/largely crystalline HfO₂ with an oxide layer of B, at 10.9×10¹⁴ cations/cm²", "family": "thinner and thicker dipole layers between amorphous silica and largely crystalline hafnia", "design": {"dopant": "B", "codopant": null, "share": 50, "cations": 12}, "added_cations_1e14_per_cm2": {"B": 10.88}, "method": "Learned potentials made this structure. NEP89 quenched the two films, and PET-MAD relaxed them, and then, with every mass set to 25 u, melted the middle of the stack at 5000 K, held it at 3200 K for 4.5 ps, cooled it to 1400 K in 9 ps and then to 100 K, and relaxed it. r²SCAN at 500 eV (PAW, Γ point, dipole correction) then relaxed it for up to 12 steps, towards 0.12 eV/Å. Atoms tagged 0 stayed where the potentials put them, and those tagged 2 moved as one body. The undoped stacks' and crystalline oxides' values were calculated beforehand in the DFT code, with the same PAW files. A threshold shift is the vacuum step of a blank, which is the same stack with a layer of HfO₂, less this stack's. The blank's layer has as many cations as this one. What HSE06 adds to the blank is taken from a blank with eight. No cell was tested for whether bonds still join the silica to the hafnia.", "check_against_measurements": "At this dose the method failed its check. With La, Al and Y, mean shifts from the blank were 0.37 V off, where predicting no shift gives 0.29, though the three came out in the measured order. From the stack with no layer, which wasn't the check's zero, they were 0.20 V off. The measured values were interpolated or scaled from other doses, and the other elements and quantities are unchecked at this one. No measured shift was compared for B.", "limits": "There is no silicon channel, gate metal or fixed charge, and the layer was put at the interface by hand. The potentials have no explicit long-range electrostatics. PET-MAD's energies favour large dipoles more than r²SCAN's do, so it probably exaggerates differences between layers. The slab's free faces can set its gap. The melt's height is fixed by an assumed volume for each oxide, which the added thickness mostly repeats.", "note": "This is one small glass. Its step scatters from glass to glass by 0.6 to 1.2 V, depending on the layer, so only the mean of many is a prediction. A state's shares are as the DFT code divides it among the atoms, and another division would give other shares.", "zero_of_the_shifts": "The blank only adds HfO₂ to HfO₂, which should shift nothing, yet its vacuum step lies 0.41 ± 0.05 V from that of the stack with no layer, for an unknown cause. So the zero of these shifts is unsure by about that much, and those from the blank were mostly more negative than the measured ones. This layer's mean shift is negative from the blank and positive from the stack with no layer, so the calculation doesn't show which way it moves a threshold.", "threshold_shift_of_all_cells_V": {"mean": -0.184, "standard_error": 0.105, "cells": 127, "mean_from_the_stack_with_no_layer": 0.22}, "r2SCAN": {"vacuum_step_hafnia_less_silica_eV": -1.623, "slab_gap_eV": 4.022, "highest_filled_state_shares": {"Si": 0.04, "O": 0.96, "Hf": 0.0, "B": 0.0}, "lowest_empty_state_shares": {"Si": 0.0, "O": 0.39, "Hf": 0.6, "B": 0.0}, "threshold_shift_V": -0.522, "largest_force_left_eV_per_angstrom": 0.105, "dopants": {"B": {"effective_coordination_number": 3.02, "oxygen_bond_angstrom": 1.377, "share_of_its_oxygens_on_Si": 0.3, "share_of_its_oxygens_on_Hf": 0.53}}, "Si_O_Si_bridges": 43, "oxygens_on_one_Si": 10, "O_O_bonds": 0}, "structure_from_the_learned_potentials": {"cell_angstrom": [10.5, 10.5, 30.0], "elements": "Si O O Si O O Si O O O O O O O O O O O Si Si O Si O O O O Si Si O O Si O O Si Si O Si O Si Si O O O O Si Si O O O O O O O Si Si O O O Si Si Si O O Si O O O Si O O O Si O Hf Hf O Hf O O O Hf O O Hf O O O O O O Hf Hf Hf O O O O Hf O Hf Hf O O Hf Hf O O Hf O Hf Hf O Hf O Hf O Hf O O O O O Hf O O Hf O O O Hf O O O O O O O O O O O Hf O Hf B O B O B O B O B B O O O O B B O B B O O O B O O O O O O B", "tags": "110110010111001001101111011001000100010100000111100100100011011010001010111222122112212221121211222211121221122221121111221122121121211221221112111111111111111111111111111111", "positions_angstrom": [[4.306, 10.23, 11.62], [3.321, 6.675, 9.917], [6.627, 9.704, 5.514], [9.643, 0.656, 11.199], [9.152, 5.646, 13.882], [6.718, 4.893, 7.708], [4.509, 2.993, 8.421], [5.875, 2.95, 9.287], [7.6, 8.615, 7.806], [0.423, 0.746, 12.204], [7.047, 6.313, 12.425], [7.217, 8.887, 12.284], [5.556, 5.339, 5.371], [1.045, 4.351, 6.032], [4.176, 9.856, 10.03], [8.348, 3.036, 8.371], [1.243, 9.675, 5.645], [7.665, 4.592, 10.302], [2.075, 6.955, 10.91], [0.204, 8.68, 6.421], [2.51, 7.754, 12.241], [7.065, 10.327, 11.546], [3.087, 0.697, 12.046], [0.989, 7.856, 10.186], [4.457, 6.346, 7.49], [7.13, 10.07, 9.926], [7.531, 5.884, 13.92], [7.862, 9.688, 6.591], [9.864, 2.401, 6.334], [10.022, 4.346, 10.151], [4.021, 10.445, 8.531], [7.293, 3.114, 5.923], [2.915, 6.08, 5.398], [0.373, 3.008, 9.861], [3.371, 5.82, 8.553], [4.822, 3.277, 6.842], [7.117, 3.914, 8.952], [9.713, 9.77, 10.358], [1.555, 5.878, 6.287], [7.152, 7.51, 11.402], [3.652, 4.265, 8.97], [3.831, 10.454, 5.41], [1.917, 5.953, 7.868], [3.85, 1.557, 8.62], [6.113, 4.17, 6.369], [1.73, 1.016, 11.268], [6.037, 7.733, 10.167], [8.904, 3.765, 12.144], [5.668, 0.549, 11.876], [1.891, 1.73, 6.263], [5.171, 9.845, 7.549], [1.658, 2.576, 10.788], [8.015, 0.734, 7.079], [0.844, 2.901, 6.768], [9.739, 4.189, 13.461], [9.223, 9.119, 5.913], [2.683, 10.059, 7.695], [0.941, 3.118, 8.381], [0.544, 9.266, 9.59], [7.284, 8.538, 9.366], [2.395, 0.167, 6.208], [1.39, 5.57, 11.386], [8.265, 0.797, 11.998], [8.362, 2.306, 6.9], [1.578, 10.49, 9.986], [4.749, 7.971, 5.491], [0.517, 7.113, 6.03], [4.431, 6.442, 5.876], [8.354, 7.613, 10.26], [0.293, 8.938, 8.028], [9.813, 1.802, 10.08], [5.069, 9.499, 5.95], [0.029, 3.658, 20.779], [3.778, 9.538, 20.131], [9.375, 3.296, 18.906], [3.731, 9.109, 22.81], [4.849, 7.361, 23.099], [6.214, 0.358, 24.571], [4.376, 1.158, 16.203], [3.73, 5.614, 22.81], [4.846, 0.36, 23.096], [7.555, 7.131, 20.879], [4.941, 0.424, 21.034], [7.512, 9.103, 24.199], [3.731, 2.112, 22.808], [2.529, 5.302, 20.186], [8.982, 5.607, 22.81], [6.258, 2.104, 22.612], [8.656, 0.354, 24.621], [7.708, 3.351, 20.05], [0.61, 5.612, 20.243], [2.264, 9.108, 24.203], [6.138, 2.089, 20.474], [3.407, 3.862, 24.622], [2.021, 10.428, 20.554], [2.74, 3.898, 17.242], [8.656, 3.852, 24.62], [4.846, 3.862, 23.096], [8.661, 7.356, 24.627], [7.509, 2.103, 24.197], [6.996, 8.946, 20.642], [8.975, 3.286, 16.989], [4.433, 8.975, 12.657], [2.261, 2.11, 24.198], [6.392, 6.547, 16.898], [0.965, 3.86, 24.572], [8.983, 9.103, 22.81], [1.385, 1.851, 20.595], [3.94, 7.074, 14.023], [10.1, 7.355, 23.102], [10.096, 3.855, 23.097], [1.012, 9.098, 22.619], [7.511, 5.604, 24.199], [10.114, 0.463, 20.887], [0.502, 8.939, 19.934], [3.413, 7.362, 24.629], [3.824, 6.471, 19.445], [5.51, 2.013, 18.572], [8.944, 5.387, 19.357], [10.486, 7.332, 21.085], [6.26, 9.102, 22.615], [6.219, 7.356, 24.573], [5.321, 9.95, 17.238], [5.268, 8.151, 16.645], [6.215, 3.858, 24.571], [2.261, 5.61, 24.202], [4.735, 7.714, 20.874], [1.008, 2.104, 22.614], [5.362, 3.907, 20.993], [3.69, 2.033, 18.005], [6.259, 5.605, 22.614], [7.164, 6.867, 15.109], [1.009, 5.604, 22.617], [3.024, 2.462, 19.816], [7.598, 0.56, 20.716], [3.407, 0.361, 24.621], [8.98, 2.103, 22.807], [2.452, 8.043, 19.514], [0.97, 7.355, 24.578], [0.965, 0.36, 24.572], [3.68, 6.093, 17.459], [6.927, 5.297, 20.507], [5.956, 2.588, 15.121], [10.097, 0.354, 23.097], [9.165, 6.574, 18.543], [0.703, 3.464, 16.154], [9.83, 3.294, 15.938], [8.153, 6.97, 17.765], [1.745, 4.95, 12.544], [0.842, 4.239, 13.263], [3.435, 5.799, 14.123], [5.984, 4.634, 16.378], [10.342, 0.751, 18.429], [3.326, 5.112, 16.642], [8.858, 9.32, 19.845], [9.419, 3.145, 14.657], [9.016, 1.069, 18.832], [6.591, 0.491, 16.112], [8.868, 4.259, 10.876], [8.844, 0.257, 20.104], [6.778, 4.466, 14.125], [6.249, 3.908, 15.251], [1.293, 3.956, 17.268], [0.618, 1.901, 18.615], [0.629, 4.48, 18.318], [3.33, 5.114, 15.299], [5.692, 1.454, 15.769], [5.804, 5.894, 19.008], [3.023, 5.149, 13.0], [10.425, 7.097, 18.698], [3.597, 0.006, 18.327], [0.335, 10.047, 18.215], [5.791, 9.308, 19.089], [3.646, 7.918, 12.97]]}, "structure_after_r2SCAN": {"cell_angstrom": [10.5, 10.5, 30.0], "elements": "Si O O Si O O Si O O O O O O O O O O O Si Si O Si O O O O Si Si O O Si O O Si Si O Si O Si Si O O O O Si Si O O O O O O O Si Si O O O Si Si Si O O Si O O O Si O O O Si O Hf Hf O Hf O O O Hf O O Hf O O O O O O Hf Hf Hf O O O O Hf O Hf Hf O O Hf Hf O O Hf O Hf Hf O Hf O Hf O Hf O O O O O Hf O O Hf O O O Hf O O O O O O O O O O O Hf O Hf B O B O B O B O B B O O O O B B O B B O O O B O O O O O O B", "tags": "110110010111001001101111011001000100010100000111100100100011011010001010111222122112212221121211222211121221122221121111221122121121211221221112111111111111111111111111111111", "positions_angstrom": [[4.304, 10.253, 11.618], [3.325, 6.672, 9.922], [6.627, 9.704, 5.514], [9.646, 0.661, 11.189], [9.083, 5.76, 13.956], [6.718, 4.893, 7.708], [4.509, 2.993, 8.421], [5.876, 2.954, 9.285], [7.6, 8.615, 7.806], [0.42, 0.753, 12.197], [6.996, 6.399, 12.502], [7.203, 8.943, 12.271], [5.556, 5.339, 5.371], [1.045, 4.351, 6.032], [4.17, 9.857, 10.034], [8.348, 3.036, 8.371], [1.243, 9.675, 5.645], [7.666, 4.582, 10.315], [2.092, 6.965, 10.924], [0.204, 8.68, 6.421], [2.54, 7.779, 12.238], [7.058, 10.373, 11.518], [3.08, 0.709, 12.044], [0.995, 7.859, 10.202], [4.457, 6.346, 7.49], [7.134, 10.087, 9.904], [7.461, 5.996, 14.009], [7.862, 9.688, 6.591], [9.864, 2.401, 6.334], [10.029, 4.348, 10.193], [4.021, 10.445, 8.531], [7.293, 3.114, 5.923], [2.915, 6.08, 5.398], [0.374, 3.018, 9.864], [3.371, 5.82, 8.553], [4.822, 3.277, 6.842], [7.117, 3.914, 8.952], [9.714, 9.771, 10.358], [1.555, 5.878, 6.287], [7.137, 7.546, 11.422], [3.652, 4.265, 8.97], [3.831, 10.454, 5.41], [1.917, 5.953, 7.868], [3.85, 1.557, 8.62], [6.113, 4.17, 6.369], [1.726, 1.024, 11.262], [6.038, 7.751, 10.175], [8.9, 3.857, 12.215], [5.66, 0.59, 11.842], [1.891, 1.73, 6.263], [5.171, 9.845, 7.549], [1.654, 2.588, 10.797], [8.015, 0.734, 7.079], [0.844, 2.901, 6.768], [9.69, 4.31, 13.551], [9.223, 9.119, 5.913], [2.683, 10.059, 7.695], [0.941, 3.118, 8.381], [0.544, 9.262, 9.592], [7.29, 8.542, 9.37], [2.395, 0.167, 6.208], [1.415, 5.588, 11.442], [8.266, 0.825, 11.974], [8.362, 2.306, 6.9], [1.577, 10.491, 9.985], [4.749, 7.971, 5.491], [0.517, 7.113, 6.03], [4.431, 6.442, 5.876], [8.349, 7.62, 10.286], [0.293, 8.938, 8.028], [9.816, 1.813, 10.079], [5.069, 9.499, 5.95], [0.018, 3.753, 20.955], [3.763, 9.662, 20.292], [9.343, 3.398, 19.073], [3.72, 9.201, 23.014], [4.838, 7.452, 23.303], [6.203, 0.449, 24.776], [4.511, 1.345, 16.405], [3.719, 5.706, 23.015], [4.836, 0.451, 23.301], [7.547, 7.227, 21.093], [4.926, 0.515, 21.234], [7.501, 9.195, 24.404], [3.72, 2.203, 23.013], [2.524, 5.448, 20.349], [8.971, 5.698, 23.015], [6.247, 2.195, 22.817], [8.645, 0.445, 24.826], [7.702, 3.45, 20.27], [0.597, 5.71, 20.42], [2.253, 9.199, 24.408], [6.143, 2.19, 20.689], [3.396, 3.953, 24.827], [2.01, 10.529, 20.743], [2.71, 4.009, 17.387], [8.645, 3.944, 24.825], [4.835, 3.954, 23.301], [8.65, 7.447, 24.832], [7.498, 2.194, 24.402], [6.972, 9.034, 20.846], [8.966, 3.393, 17.147], [4.435, 9.022, 12.688], [2.25, 2.202, 24.403], [6.385, 6.63, 17.038], [0.954, 3.952, 24.777], [8.972, 9.195, 23.014], [1.362, 1.953, 20.782], [3.914, 7.146, 14.085], [10.089, 7.447, 23.306], [10.085, 3.946, 23.302], [1.001, 9.19, 22.824], [7.5, 5.696, 24.404], [10.099, 0.562, 21.089], [0.483, 9.04, 20.12], [3.402, 7.454, 24.834], [3.808, 6.605, 19.584], [5.499, 2.15, 18.796], [8.909, 5.485, 19.532], [10.516, 7.428, 21.285], [6.249, 9.193, 22.82], [6.208, 7.447, 24.777], [5.335, 10.045, 17.429], [5.256, 8.24, 16.855], [6.204, 3.95, 24.775], [2.25, 5.702, 24.407], [4.717, 7.83, 21.051], [0.997, 2.195, 22.819], [5.354, 4.006, 21.2], [3.697, 2.145, 18.181], [6.248, 5.697, 22.819], [7.104, 6.958, 15.227], [0.998, 5.696, 22.821], [2.996, 2.549, 19.988], [7.586, 0.647, 20.931], [3.396, 0.453, 24.826], [8.97, 2.194, 23.011], [2.459, 8.17, 19.633], [0.959, 7.446, 24.782], [0.954, 0.451, 24.777], [3.702, 6.164, 17.603], [6.908, 5.398, 20.696], [6.216, 2.642, 15.324], [10.086, 0.446, 23.302], [9.138, 6.667, 18.712], [0.672, 3.619, 16.296], [9.804, 3.439, 16.076], [8.144, 7.051, 17.905], [1.731, 5.018, 12.637], [0.795, 4.37, 13.374], [3.412, 5.872, 14.221], [5.98, 4.714, 16.516], [10.316, 0.854, 18.618], [3.314, 5.209, 16.768], [8.842, 9.412, 20.047], [9.38, 3.31, 14.793], [8.996, 1.165, 19.04], [6.692, 0.547, 16.392], [8.867, 4.281, 10.913], [8.825, 0.348, 20.304], [6.7, 4.587, 14.229], [6.292, 3.995, 15.393], [1.267, 4.074, 17.422], [0.59, 2.009, 18.794], [0.613, 4.57, 18.492], [3.299, 5.228, 15.426], [5.856, 1.557, 16.013], [5.8, 6.007, 19.189], [3.005, 5.192, 13.115], [10.394, 7.187, 18.897], [3.6, 0.128, 18.485], [0.317, 10.155, 18.419], [5.792, 9.424, 19.275], [3.647, 7.964, 13.0]]}, "run_times": ["melt and quench of 2 cells with the learned potential PET-MAD, 64 runs (174 atoms): 2,327 to 4,877 s each on 4 vCPUs (AMD EPYC, Intel Xeon).", "r²SCAN relaxation, 128 runs (174 atoms): 106 to 581 s each on 16 vCPUs (AMD EPYC, Intel Xeon).", "HSE06 single point, 4 runs (174 atoms): 406 to 969 s each on 16 vCPUs (AMD EPYC, Intel Xeon)."]}